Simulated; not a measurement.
{"title": "Selective deposition: a molecule's loss from a full layer of Si(nPr)(OMe)₃ [trimethoxy(propyl)silane] on wurtzite CoO(0001) with 5.7 bridging OH per nm² (a model of cobalt's native oxide), by heat", "notation": "A star marks what is bound to the surface. Where an atom or a bond is called the face's, it may be the layer's.", "scope": "Only a few sorts of loss were searched, and “the by-product” is whatever leaves the layer. The molecule's going back as it came isn't among them. A step that takes a proton of the face's was tried only for a molecule with one nearby. No other isomer of what leaves was searched.", "series": [{"series": "Selective deposition: a molecule's loss from a layer of Si(nPr)(OMe)₃ [trimethoxy(propyl)silane] on each surface, by heat", "what_changes": "the surface"}, {"series": "Selective deposition: a molecule's loss from a layer of each inhibitor on wurtzite CoO(0001) with 5.7 bridging OH per nm² (a model of cobalt's native oxide), by heat", "what_changes": "the inhibitor"}], "method": {"slab": "The slab was cut from the bulk crystal, with 3 bilayers, an OH across each pair of top Co, and H on half of its back's O, so that every Co is Co(II) with four bonds. The whole slab was relaxed, and its lowest bilayer then held. An anneal with a learned potential moved half of the OH to other pairs, which r²SCAN+rVV10 found lower. Its moments are opposed, in the lowest collinear order that a search found, and its lattice is kept hexagonal. It carries a layer of SiC₅H₁₃O₂ from Si(nPr)(OMe)₃, held by Si–O and O–Co bonds, in place of some of the face's H (Si(nPr)(OMe)₃ + H* → SiC₅H₁₃O₂* + CH₄O), with 4 in the cell, or 2.8 per nm². Learned potentials proposed that packing, and it's full by our own criterion. For each sort of loss up to three molecules were tried, from the half that the potential finds better held (or the nearest pairs, for a disulfide), and the easiest is given. A weaker one may go sooner, and the last ones later. For this record DFT relaxed all but the 40 held atoms of the slab's 200 (Co₄₈Si₄C₂₀H₆₄O₆₄), in a periodic cell of 12.74 by 12.74 Å at 120° (1.40 nm²) that is 30 Å high.", "dft": "Plane-wave PAW DFT in our DFT code, with a cutoff of 540 eV (around which the plane waves fade out), the Γ point alone, Gaussian smearing of 0.01 eV and a dipole correction. Each gas is one molecule in a box, at the same cutoff. Structures were converged on r²SCAN+rVV10's own forces, to 0.03 eV/Å unless a doubt says otherwise, by our optimiser, in which a learned potential only chooses the next point. Each energy is then a single point with a search for lower electronic states, magnetic ones included. That search keeps the slab's magnetic order. The values in HSE06-D3(BJ), optB88-vdW and rev-vdW-DF2 are such single points on r²SCAN+rVV10's structures, and not those methods' own minima or saddles. ωB97M-V was run only where r²SCAN+rVV10 gives the slab a gap of over 1.2 eV in all the states concerned.", "search_for_reactions": "The sorts of reaction were chosen by rule, from the molecule's groups and the face's sites. Each was searched with the potential PET-MAD (PET-MAD-S 1.6, learned from r²SCAN without spin), with D3(BJ) added, from many conformers at a few sites of each kind, by climbing from half-made bonds and by driving them. DFT followed the likeliest paths of the likeliest sorts, going by their tops and by how firmly their products are held. A product is its own path's, and a lower one may lie at another site. A saddle has a negative curvature in DFT, and was followed down on both sides. No barrier was searched for between the layer and a path's own start. A lower path, or another reaction altogether, may exist.", "warnings": "The optimiser's points go through the program's interface for dynamics, which can warn of a trajectory's energy whenever the search jumps to an unrelated structure. A real change of electronic state at a given structure shows against its single point, and is then listed as a doubt.", "states": "All of these are r²SCAN+rVV10's, unless a key names another method. An atom's number is its place in the cell, and a bonded neighbour is any atom within about 1.3 times the sum of the covalent radii, which at a saddle can be a mere contact. Energies count from the surface before the step, with any arriving gas far away. An imaginary wavenumber is from DFT's curvature along a direction that the optimiser's model gave, so its size is a lower limit. Atoms' moments are Hirshfeld's. A slab's gap and edges are those of the whole thin slab at its k-points, surface states and underside included, so they aren't the material's own. Where a molecule has no bound empty level, its LUMO is a state of its box. The dipole is the whole cell's, and is positive where its positive end is on top. Lists of vibrations hold the other atoms still, and so can give a smaller imaginary one. Positions are those of the molecule and the atoms that hold it, with the vacuum along +z."}, "known_errors": ["This method's transition states missed our check against measurements: r²SCAN+rVV10 put 18 of 19, mostly of small molecules on silicon and metals, lower against the gas than experiments do, and was off by 0.38 eV on average (76% of their mean size, or 3.7 decades in a rate at 250 °C), and rev-vdW-DF2 by 0.30 eV (59%). A second check judged r²SCAN+rVV10's mean errors by pass marks that we fixed beforehand. Its measurements are mostly of small molecules, and its desorptions mostly of weakly bound ones, near 200 K. The 55 free-energy barriers to desorption from metals were 22% off, mostly too high, which passes, but is no better than guessing one value for all (rev-vdW-DF2 was 30% off, mostly too low, and misses). Without Au and Ag r²SCAN+rVV10's error is 32%, which would miss. The 31 on bare oxides and graphite were 18% off, which passes (rev-vdW-DF2 was 29% off, and misses). The 20 prefactors of desorption were 1.5 decades off, mostly too high, which only just passes, but is no better than guessing one value for all. The 16 free-energy barriers to a first reaction on metals were 26% off, mostly too low, which misses (rev-vdW-DF2 was 26% off, mostly too low, and misses). The 14 free-energy barriers to a layer's decomposition on metals were 51% off, mostly too high, which misses, and is no better than guessing one value for all (rev-vdW-DF2 was 50% off, and misses). The worst was four times too high, in a perfect layer that left its fragments no free site, and 3 more layers gave no value. The 10 chances that a precursor reacts at a collision were 4.2 decades off, too high in 8, which misses, and is no better than guessing one value for all (rev-vdW-DF2 was 4.0 decades off, too high in 8, and misses). About half of those references are our estimates from the dose that saturates a face, whereas the calculation is for its best site. The 12 chances that H₂ or CH₄ reacts at a collision with a metal were 1.6 decades off, too high in 12, which passes (rev-vdW-DF2 was 1.0 decades off, too high in 10, and passes). The 43 full layers' densities were 27% off, which misses. On metals the outcome was right for 42 of 43 molecules that react on heating, and 18 of 27 that leave whole, which misses. Another 5 of its slowest cases hadn't ended. No rate was checked for a precursor of Mo, Ru or Hf, on a native oxide, or for any precursor on a layer.", "Four cases with cobalt's spin, three of them on its oxide, were repeated in VASP as r²SCAN+rVV10 single points. Of their 14 energies, 12 agree within 0.03 eV (by 1% of their mean size, on average). The other two are 0.4 and 1.1 eV higher in VASP (32% and 24%), which kept another spin in the first, and probably another electronic state in the second. Two repeats on the metal didn't finish.", "Outside the rates, energies are electronic ones, extrapolated to no smearing, with no zero-point, thermal or entropy terms and no spin–orbit coupling. They hold for this slab and coverage, and the slab's size wasn't varied for this case.", "The layer is one small, perfect patch, and its neighbours' rearranging adds noise to every energy. A molecule beside a gap, a step or an earlier loss may go much sooner. One that has made further bonds to the face or to its neighbours, which this layer leaves out, may go much later.", "These are calculated steps on ideal slabs, and no forecast of whether or where a film grows, even where the methods agree. A rule that we built on such steps called 22 of 50 published cases of selective deposition rightly (44%), where always saying “no selectivity” gets 25.", "On the cobalt oxide, rev-vdW-DF2 and optB88-vdW nearly close the slab's gap (to 0.1 and 0.2 eV, against 0.9 in r²SCAN+rVV10 and 2.6 in HSE06-D3(BJ)), so their values there deserve less trust. For two layers' loss by heat they put the products 0.4 to 1.1 eV (18 to 36%) below r²SCAN+rVV10's, where HSE06-D3(BJ) put them 0.3 eV above."], "doubts": ["A real native oxide is disordered, has the metal beneath it, and is closer to Co(OH)₂ and rock-salt CoO, whose Co has six bonds. Wurtzite stands in for those because a rock-salt slab had several orbital states within about 0.1 eV, between which repeated runs differed. No Hubbard U is applied to Co."], "reactions": [{"sort": "loss of its tail with a proton of the face's", "equation": "C₅H₁₃O₂Si* + H* → C₃H₈ + C₂H₆O₂Si*", "reacting_bonds": {"where_the_path's_search_began": "with the proton of an OH bonded to two Co, for the second molecule that was tried", "bonds_to_form": ["H109–C141"], "bonds_to_break": ["Si138–C141", "O108–H109"], "pairs_that_the_search_drew_together": ["Si138–O108"]}, "outcome": "One saddle was found on the path.", "doubts": ["Some of these results are doubtful; see the notes after them."], "reference": "Its energies count from another form of the surface, 0.03 eV above the prepared one in r²SCAN+rVV10.", "values": [{"quantity": "energy of the highest saddle, from the surface before it", "eV": {"HSE06-D3(BJ)": 1.91, "optB88-vdW": 1.82, "rev-vdW-DF2": 1.74}}, {"quantity": "reaction energy with all the products on the surface, from the surface before it"}, {"quantity": "reaction energy with the by-product in the gas, from the surface before it"}, {"quantity": "desorption energy of the by-product, which includes the surface's relaxation afterwards, with no barrier searched for", "eV": {"r²SCAN+rVV10": 0.35, "HSE06-D3(BJ)": 0.35, "optB88-vdW": 0.46, "rev-vdW-DF2": 0.32}, "agreement": "The slab's 4 methods with dispersion agree on the sign, and span 0.14 eV, or 40% of r²SCAN+rVV10's value."}], "notes": ["Where two minima follow each other on the path, the saddle between them wasn't located. They can differ in conformation or in bonding."], "states": [{"state": "the path's start", "is": "a minimum", "energy_eV": 0.62, "lengths_Å": {"H109–C141": 2.86, "Si138–C141": 1.9, "O108–H109": 0.97, "Si138–O108": 1.97}, "other_bonds_since_the_reactants": "Co83–O171 formed, and Co83–O108 parted"}, {"state": "intermediate 1", "is": "a minimum", "energy_eV": 0.55, "lengths_Å": {"H109–C141": 2.5, "Si138–C141": 1.91, "O108–H109": 0.96, "Si138–O108": 2.01}, "other_bonds_since_the_reactants": "Co83–O171 and Co93–O116 formed, and Co83–O108 parted"}, {"state": "the saddle", "is": "a saddle", "lengths_Å": {"H109–C141": 1.47, "Si138–C141": 2.37, "O108–H109": 1.15, "Si138–O108": 1.72}, "angles_deg": {"Si138–C141–H109": 50, "O108–H109–C141": 157}, "imaginary_wavenumber_per_cm": 1198, "bonded_neighbours_Å": {"O108": "H109 1.15, Si138 1.72, Co88 1.99", "H109": "O108 1.15, Si138 1.81", "Si138": "O110 1.60, O150 1.67, O108 1.72, O155 1.76, H109 1.81, C141 2.37", "C141": "H147 1.09, H148 1.10, C140 1.53, Si138 2.37"}, "bader_charges_e": {"O108": -1.44, "H109": 0.47, "Si138": 3.24, "C141": -0.43}, "moments_muB": {"cell": 0.0, "Co93": 2.59, "Co96": -2.55, "Co94": -2.54, "Co86": 2.54}, "gap_eV": {"r²SCAN+rVV10": 0.99, "HSE06-D3(BJ)": 2.68}, "dipole_e_Å": -0.39, "other_bonds_since_the_reactants": "Co83–O171 formed, and Co83–O108 parted"}, {"state": "the path's end", "is": "a minimum", "lengths_Å": {"H109–C141": 1.09, "Si138–C141": 5.09, "O108–H109": 4.19, "Si138–O108": 1.58}, "bonded_neighbours_Å": {"O108": "Si138 1.58, Co88 1.90", "H109": "C141 1.09", "Si138": "O108 1.58, O110 1.60, O150 1.65, O155 1.71", "C141": "H148 1.09, H147 1.09, H109 1.09, C140 1.52"}, "bader_charges_e": {"O108": -1.53, "H109": 0.0, "Si138": 3.3, "C141": 0.04}, "moments_muB": {"cell": 0.0, "Co93": 2.59, "Co96": -2.56, "Co86": 2.54, "Co94": -2.54}, "gap_eV": {"r²SCAN+rVV10": 0.99, "HSE06-D3(BJ)": 2.69}, "dipole_e_Å": -0.26, "other_bonds_since_the_reactants": "Co83–O171 formed, and Co83–O108 parted"}, {"state": "the surface after the step", "is": "a minimum", "lengths_Å": {"Si138–O108": 1.58}, "bonded_neighbours_Å": {"O108": "Si138 1.58, Co88 1.90", "Si138": "O108 1.58, O110 1.60, O150 1.64, O155 1.71"}, "bader_charges_e": {"O108": -1.53, "Si138": 3.3}, "moments_muB": {"cell": 0.0, "Co93": 2.59, "Co96": -2.56, "Co94": -2.54, "Co86": 2.54}, "gap_eV": {"r²SCAN+rVV10": 0.99, "HSE06-D3(BJ)": 2.69}, "band_edges_from_the_vacuum_eV": {"r²SCAN+rVV10": {"highest_filled": -3.57, "lowest_empty": -2.58}, "HSE06-D3(BJ)": {"highest_filled": -4.73, "lowest_empty": -2.04}}, "dipole_e_Å": -0.23, "other_bonds_since_the_reactants": "Co83–O171 formed, and Co83–O108 parted"}, {"state": "the leaving gas", "is": "a molecule of C₃H₈", "lengths_Å": {"H109–C141": 1.09}, "bonded_neighbours_Å": {"H109": "C141 1.09", "C141": "H148 1.09, H147 1.09, H109 1.09, C140 1.52"}, "bader_charges_e": {"H109": -0.02, "C141": 0.05}, "homo_lumo_gap_eV": {"r²SCAN+rVV10": 7.93, "HSE06-D3(BJ)": 8.32}}], "vibrations_at_its_top": {"method": "r²SCAN+rVV10, harmonic, with imaginary wavenumbers written as negative", "moving_atoms": "C3H8Si", "zero_point_energy_less_the_reactants_eV": -0.15, "wavenumbers_per_cm": [3088, 3085, 3074, 3011, 3009, 2977, 2945, 1967, 1496, 1482, 1476, 1445, 1394, 1356, 1304, 1210, 1190, 1096, 1070, 985, 937, 869, 783, 700, 677, 642, 461, 433, 415, 261, 249, 145, 110, 82, 61, -1187]}, "positions_Å": {"the saddle": "Co88 -1.71 10.14 13.03; O108 -2.35 10.29 14.91; H109 -1.86 10.71 15.86; O110 -3.36 12.72 14.82; Si138 -3.55 11.32 15.59; C139 -2.95 9.75 18.91; C140 -1.69 10.09 18.12; C141 -1.81 11.31 17.20; H142 -2.81 8.86 19.52; H143 -3.22 10.57 19.58; H144 -3.81 9.59 18.25; H145 -0.86 10.23 18.84; H146 -1.40 9.21 17.53; H147 -2.26 12.14 17.74; H148 -0.80 11.68 16.96; O150 -4.55 11.59 16.90; O155 -4.80 10.34 14.84", "the surface after the step": "Co88 -1.67 10.10 12.86; O108 -2.21 10.12 14.68; O110 -3.25 12.62 14.82; Si138 -3.27 11.10 15.33; O150 -3.25 11.02 16.97; O155 -4.75 10.38 14.87"}, "notes_on_the_results": {"doubts": ["The path's start lies 0.62 eV above the surface before the step. No path up to it was converged, so a higher saddle may lie there.", "By intermediate 1, Co93–O116 formed too. The energies include that."]}}, {"sort": "leaving with a proton of the face's", "equation": "C₅H₁₃O₃Si* + H* → C₅H₁₄O₃Si", "reacting_bonds": {"where_the_path's_search_began": "with the proton of an OH bonded to two Co, for the second molecule that was tried", "bonds_to_form": ["H106–O110"], "bonds_to_break": ["O105–H106"], "bonds_free_to_break_or_stay": ["O155–Co84", "O110–Co85", "O110–Co88"]}, "outcome": "One saddle was found on the path.", "doubts": ["Some of these results are doubtful; see the notes after them."], "reference": "Its energies count from another form of the surface, 0.14 eV below the prepared one in r²SCAN+rVV10.", "values": [{"quantity": "energy of the highest saddle, from the surface before it", "eV": {"r²SCAN+rVV10": 1.54, "HSE06-D3(BJ)": 1.68, "optB88-vdW": 1.29, "rev-vdW-DF2": 1.26}, "agreement": "The slab's 4 methods with dispersion agree on the sign, and span 0.42 eV, or 27% of r²SCAN+rVV10's value."}, {"quantity": "reaction energy with all the products on the surface, from the surface before it"}, {"quantity": "reaction energy with the by-product in the gas, from the surface before it"}, {"quantity": "desorption energy of the by-product, which includes the surface's relaxation afterwards, with no barrier searched for", "eV": {"r²SCAN+rVV10": 1.79, "HSE06-D3(BJ)": 1.76, "optB88-vdW": 1.82, "rev-vdW-DF2": 1.35}, "agreement": "The slab's 4 methods with dispersion agree on the sign, and span 0.47 eV, or 26% of r²SCAN+rVV10's value."}], "states": [{"state": "the saddle", "is": "a saddle", "energy_eV": 1.54, "lengths_Å": {"H106–O110": 0.96, "O105–H106": 2.79, "O155–Co84": 2.1, "O110–Co85": 2.37, "O110–Co88": 3.08}, "angles_deg": {"O105–H106–O110": 90, "Co85–O110–H106": 88, "Co88–O110–H106": 135}, "imaginary_wavenumber_per_cm": 177, "bonded_neighbours_Å": {"Co84": "O65 1.88, O68 1.90, O80 1.93, O155 2.10", "Co85": "O70 1.97, O105 2.02, O65 2.02, O69 2.07", "Co88": "O69 1.97, O68 1.98, O72 1.98, O108 2.00", "O105": "Co86 1.92, Co81 1.93, Co85 2.02", "H106": "O110 0.96", "O110": "H106 0.96, Si138 1.65", "O155": "C154 1.45, Si138 1.67, Co84 2.10"}, "bader_charges_e": {"Co84": 1.27, "Co85": 1.31, "Co88": 1.28, "O105": -1.21, "H106": 0.6, "O110": -1.44, "O155": -1.4}, "moments_muB": {"cell": 0.0, "Co85": -2.57, "Co96": -2.55, "Co87": -2.55, "Co88": 2.54}, "gap_eV": {"r²SCAN+rVV10": 0.98, "HSE06-D3(BJ)": 2.61}, "dipole_e_Å": -0.26}, {"state": "the path's end", "is": "a minimum", "energy_eV": 1.44, "lengths_Å": {"H106–O110": 0.97, "O105–H106": 3.78, "O155–Co84": 2.1, "O110–Co85": 2.17, "O110–Co88": 3.15}, "bonded_neighbours_Å": {"Co84": "O65 1.89, O68 1.90, O80 1.93, O155 2.10", "Co85": "O70 1.97, O65 2.02, O105 2.06, O69 2.13, O110 2.17", "Co88": "O72 1.96, O68 1.96, O69 1.97, O108 2.00", "O105": "Co86 1.91, Co81 1.91, Co85 2.06", "H106": "O110 0.97", "O110": "H106 0.97, Si138 1.66, Co85 2.17", "O155": "C154 1.45, Si138 1.67, Co84 2.10"}, "bader_charges_e": {"Co84": 1.27, "Co85": 1.33, "Co88": 1.25, "O105": -1.19, "H106": 0.6, "O110": -1.44, "O155": -1.4}, "moments_muB": {"cell": 0.0, "Co85": -2.58, "Co96": -2.55, "Co87": -2.54, "Co93": 2.54}, "gap_eV": {"r²SCAN+rVV10": 0.92, "HSE06-D3(BJ)": 2.48}, "dipole_e_Å": -0.3, "other_bonds_since_the_reactants": "Co85–O105 formed"}, {"state": "the surface after the step", "is": "a minimum", "bonded_neighbours_Å": {"Co84": "O65 1.84, O80 1.84, O68 1.86", "Co85": "O105 1.95, O70 1.96, O65 1.99, O69 2.02", "Co88": "O69 1.97, O68 1.97, O72 1.98, O108 1.98", "O105": "Co81 1.92, Co86 1.94, Co85 1.95"}, "bader_charges_e": {"Co84": 1.14, "Co85": 1.26, "Co88": 1.27, "O105": -1.19}, "moments_muB": {"cell": 0.0, "Co93": 2.59, "Co96": -2.57, "Co85": -2.55, "Co87": -2.55}, "gap_eV": {"r²SCAN+rVV10": 0.96, "HSE06-D3(BJ)": 2.58}, "band_edges_from_the_vacuum_eV": {"r²SCAN+rVV10": {"highest_filled": -3.89, "lowest_empty": -2.93}, "HSE06-D3(BJ)": {"highest_filled": -4.94, "lowest_empty": -2.37}}, "dipole_e_Å": -0.47, "other_bonds_since_the_reactants": "Co85–O105 and Co93–O116 formed"}], "notes_on_the_results": {"doubts": ["The search met a form of the surface 0.17 eV below the one that it began from, and energies count from the lower. A state that doesn't share that form may be too high by about as much.", "By the surface after the step, Co93–O116 formed too. The energies include that.", "At the saddle none of the step's own bonds is clearly forming or breaking: each is either well beyond a bond's length or little changed by the unstable mode, in which H106 moves most. So it's either a very loose saddle or that of another motion on the way, such as a group's turning. Values that rest on it are this path's, and a better path may lie lower."]}}], "run_times": ["r²SCAN+rVV10 relaxation in our DFT code, with the learned potential PET-MAD, given Zn for Co, choosing the steps, 5 runs (177 to 200 atoms): 360 to 1,296 s each on 16 vCPUs (AMD EPYC, Intel Xeon).", "r²SCAN+rVV10 single point in our DFT code, with a search for lower electronic states, 12 runs (177 to 200 atoms): 260 to 949 s each on 16 vCPUs (AMD EPYC, Intel Xeon).", "search for the step's paths with the learned potential PET-MAD and D3(BJ), 2 runs (200 atoms): 6,520 to 10,027 s each on 32 vCPUs (AMD EPYC).", "r²SCAN+rVV10 search for saddles and their ends in our DFT code, with the learned potential PET-MAD, given Zn for Co, choosing the steps, 2 runs (200 atoms): 6,223 to 38,293 s each on 16 vCPUs (AMD EPYC).", "r²SCAN+rVV10 relaxation of a molecule in our DFT code, with the learned potential PET-MAD choosing the steps, 2 runs (11 to 23 atoms): 21 to 39 s each on 8 vCPUs (AMD EPYC).", "r²SCAN+rVV10 single point of a molecule in our DFT code, with a search for lower electronic states, 2 runs (11 to 23 atoms): 28 to 47 s each on 8 vCPUs (AMD EPYC).", "rev-vdW-DF2 single point of a molecule in our DFT code, with a search for lower electronic states, 2 runs (11 to 23 atoms): 19 to 56 s each on 8 vCPUs (AMD EPYC, Intel Xeon).", "optB88-vdW single point of a molecule in our DFT code, with a search for lower electronic states, 2 runs (11 to 23 atoms): 18 to 57 s each on 8 vCPUs (AMD EPYC, Intel Xeon).", "HSE06-D3(BJ) single point of a molecule in our DFT code, with a search for lower electronic states (11 atoms): 21 s on 8 vCPUs (AMD EPYC).", "rev-vdW-DF2 single point in our DFT code, with a search for lower electronic states, 2 runs (200 atoms): 133 to 191 s each on 16 vCPUs (AMD EPYC).", "optB88-vdW single point in our DFT code, with a search for lower electronic states, 2 runs (200 atoms): 137 to 294 s each on 16 vCPUs (AMD EPYC, Intel Xeon).", "HSE06-D3(BJ) single point in our DFT code, with a search for lower electronic states, 2 runs (200 atoms): 1,548 to 2,592 s each on 16 vCPUs (AMD EPYC, Intel Xeon).", "rev-vdW-DF2 single points on 3 structures in our DFT code, with a search for lower electronic states, 2 runs (200 atoms): 715 to 1,041 s each on 16 vCPUs (AMD EPYC, Intel Xeon).", "optB88-vdW single points on 3 structures in our DFT code, with a search for lower electronic states, 2 runs (200 atoms): 1,045 to 1,067 s each on 16 vCPUs (AMD EPYC, Intel Xeon).", "HSE06-D3(BJ) single points on 3 structures in our DFT code, with a search for lower electronic states, 2 runs (200 atoms): 5,603 to 6,024 s each on 16 vCPUs (AMD EPYC).", "HSE06-D3(BJ) single point of a molecule in our DFT code, with a search for lower electronic states (23 atoms): 35 s on 16 vCPUs (AMD EPYC).", "r²SCAN+rVV10 force constants by finite differences in our DFT code, 5 runs (189 to 200 atoms): 885 to 3,742 s each on 16 vCPUs (AMD EPYC).", "r²SCAN+rVV10 force constants by finite differences in our DFT code (11 atoms): 638 s on 8 vCPUs (Intel Xeon)."]}